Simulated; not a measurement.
{"material": "amorphous Ge₃₁As₁₉Se₅₀", "family": "selector and phase-change alloys", "design": {"base": "Se", "second": "As", "second_percent": 19, "third": "Ge", "third_percent": 31, "fourth": null, "fourth_percent": 0}, "nominal_atomic_percent": {"As": 19.0, "Ge": 31.0, "Se": 50.0}, "method": "One cell of this glass, which learned potentials quenched from the melt and DFT then relaxed. One cell's values scatter about the glass's. The melts were cooled under a load, which was chosen to bring six trial glasses near their measured densities. So fast a quench leaves more disorder than a real glass has, and the composition may really crystallise or unmix. VASP then calculated the cells in r²SCAN+rVV10 at one k-point, without spin. A cell counts as relaxed if no force is over 0.15 eV/Å. A learned potential proposes how the ions follow a strain or a field, and directions in which it slides are pinned. That can leave one cell's modulus a fifth too high. The moduli are Voigt's averages, an upper bound. Neighbours are counted within 0.4 Å of the sum of their covalent radii but not across four-membered rings, and their means are over the atoms. The mean bond length averages each kind of bond's median. The formation energy is from the elements' crystals and molecules, whose runs had their own cutoff and k-meshes, with no correction. The electrons' responses are plain r²SCAN's. The spectrum is of independent electrons on a finer mesh, with the empty bands raised by HSE06's shift. Tauc's line is fitted where α is 100,000 to 400,000 per cm. The index is at 1550 nm, from that spectrum alone. The index leaves out the defects' absorption, below the Tauc gap or under 0.25 eV in r²SCAN. A nearly gapless cell's index can be a fifth from the others'.", "check_against_measurements": {"summary": "Against measurements on chalcogenide films and glasses, this method's mean error, and its root-mean-square error in a change, were: density 3% low and 4% (32 cases, and 1 with no value); Young's modulus 14% low and 20% (32 cases); index 7% high and 11% (18 cases); dielectric constant κ 4% high and 24% (8 cases, and 2 with no value); Tauc gap 22% low and 29% (27 cases). Over amorphous materials of all sorts, they were 1% high and 2% for 50 bond lengths, and 1% high and 13% for 53 coordination numbers. Between like materials the Tauc gap did no better than predicting no change. There were too few cases to judge dielectric constant κ. No formation energy or thermal conductivity was compared.", "properties": {"density": {"bar": "met", "least_change_taken_as_resolved": "10%"}, "Young's modulus": {"bar": "missed, with an error in a change of 20%, against a bar of 13% and 44% for predicting no change", "least_change_taken_as_resolved": "22%"}, "refractive index": {"bar": "missed, with an error in a change of 11%, against a bar of 3.5% and 22% for predicting no change", "least_change_taken_as_resolved": "13%"}, "mean bond length": {"bar": "missed, with an error in a change of 2.7% among films, against a bar of 2% and 22% for predicting no change", "least_change_taken_as_resolved": "4%"}, "mean coordination number": {"bar": "missed, with an error in a change of 13% (15% among films), against a bar of 10% and 69% for predicting no change", "least_change_taken_as_resolved": "17%"}}, "failed": {"Tauc gap, between like materials": "an error in a change of 29%, against a bar of 9% and 24% for predicting no change"}}, "atoms_in_the_cell": {"As": 18, "Ge": 30, "Se": 48}, "density_g_per_cm3": 4.486, "youngs_modulus_gpa": 22.742, "mean_coordination": 2.792, "mean_bond_length_angstrom": 2.428, "formation_energy_ev_per_atom": -0.113, "bulk_modulus_gpa": 17.173, "shear_modulus_gpa": 8.888, "failures": [], "structure_from_the_learned_potential": {"cubic_cell_side_angstrom": 13.866, "positions_angstrom": {"As": [[9.623, 1.241, 5.895], [3.284, 8.094, 2.18], [1.973, 8.481, 6.058], [7.919, 7.013, 9.729], [6.572, 10.254, 11.624], [9.824, 11.653, 6.564], [8.411, 13.075, 5.108], [4.332, 10.456, 10.61], [2.312, 12.878, 9.163], [13.814, 10.109, 10.149], [7.507, 1.77, 8.171], [7.957, 10.023, 6.763], [1.128, 7.951, 10.607], [6.759, 5.53, 8.103], [6.488, 7.741, 11.604], [3.186, 12.545, 11.477], [3.079, 8.854, 12.01], [13.783, 7.521, 12.721]], "Ge": [[1.864, 3.915, 9.243], [4.38, 11.149, 7.001], [0.218, 11.22, 4.935], [6.909, 13.563, 6.976], [6.18, 10.571, 0.176], [0.319, 2.977, 4.959], [13.503, 3.994, 11.366], [8.029, 1.838, 12.202], [0.46, 0.445, 9.984], [1.414, 10.844, 11.935], [1.671, 5.339, 2.845], [11.452, 0.961, 10.903], [2.768, 9.814, 0.497], [6.973, 6.734, 1.037], [4.131, 4.82, 2.387], [4.014, 2.305, 2.467], [10.659, 10.481, 4.556], [9.651, 5.126, 10.574], [6.938, 0.38, 0.785], [10.03, 6.881, 3.19], [3.984, 4.317, 5.747], [3.691, 0.84, 8.216], [11.704, 9.631, 11.365], [9.771, 9.364, 0.84], [4.377, 5.975, 7.643], [3.196, 9.621, 4.15], [9.983, 6.008, 6.779], [11.904, 13.792, 3.448], [9.141, 8.848, 8.588], [0.953, 1.75, 1.956]], "Se": [[0.603, 10.732, 0.296], [3.768, 8.353, 7.661], [12.721, 9.374, 4.374], [9.241, 0.157, 10.939], [11.516, 2.994, 12.178], [6.166, 8.827, 1.886], [5.303, 10.435, 4.826], [4.978, 6.018, 4.194], [0.644, 5.251, 13.077], [7.847, 12.049, 0.988], [11.256, 10.792, 13.349], [10.129, 4.182, 8.244], [12.436, 1.196, 8.742], [8.782, 1.881, 0.591], [9.798, 10.441, 10.191], [8.213, 5.461, 2.584], [1.519, 2.387, 11.155], [11.107, 7.919, 7.681], [1.957, 2.362, 7.445], [2.199, 1.455, 4.01], [5.372, 2.188, 9.222], [5.769, 0.761, 2.842], [10.67, 1.918, 3.807], [3.638, 5.295, 9.869], [1.972, 11.585, 3.439], [0.884, 7.485, 2.363], [5.896, 0.775, 12.555], [4.161, 11.728, 0.637], [1.567, 5.117, 5.266], [13.58, 4.93, 9.185], [8.986, 8.847, 4.107], [11.322, 7.478, 1.345], [7.538, 3.864, 11.147], [10.567, 12.004, 2.693], [13.047, 13.305, 5.477], [5.198, 5.275, 0.304], [6.715, 11.487, 8.299], [2.763, 1.848, 0.452], [7.589, 2.588, 5.869], [1.18, 10.56, 6.983], [8.398, 7.317, 13.067], [11.211, 5.54, 4.769], [13.178, 0.163, 1.442], [7.728, 6.57, 6.196], [13.649, 3.817, 2.451], [13.136, 13.375, 11.834], [4.588, 13.797, 6.179], [11.67, 7.255, 11.595]]}}, "structure_relaxed_by_dft": {"cubic_cell_side_angstrom": 13.94, "positions_angstrom": {"As": [[9.599, 1.149, 5.929], [3.418, 8.265, 2.233], [2.128, 8.439, 6.045], [7.915, 7.033, 9.769], [6.482, 10.302, 11.673], [9.826, 11.586, 6.635], [8.4, 13.026, 5.147], [4.2, 10.345, 10.732], [2.27, 12.943, 9.249], [13.742, 10.225, 10.128], [7.558, 1.666, 8.228], [7.921, 9.976, 6.822], [0.806, 8.088, 9.772], [6.821, 5.505, 8.148], [6.512, 7.801, 11.687], [3.152, 12.465, 11.539], [2.899, 8.836, 12.203], [0.133, 7.712, 12.069]], "Ge": [[1.952, 3.893, 9.364], [4.366, 11.208, 6.984], [0.162, 11.165, 5.118], [6.887, 13.538, 7.03], [6.277, 10.733, 0.175], [13.761, 3.347, 4.987], [13.623, 4.054, 11.425], [8.163, 1.935, 12.235], [0.536, 0.478, 10.149], [1.287, 10.733, 12.089], [1.885, 5.281, 2.808], [11.567, 1.031, 10.987], [2.95, 9.961, 0.514], [7.03, 6.943, 1.006], [4.392, 4.643, 2.274], [4.102, 2.202, 2.99], [10.694, 10.447, 4.607], [9.764, 5.22, 10.509], [7.104, 0.451, 0.746], [10.06, 6.93, 3.129], [4.061, 4.225, 5.689], [3.714, 0.832, 8.298], [11.683, 9.651, 11.404], [9.998, 9.576, 0.928], [4.42, 5.934, 7.63], [3.237, 9.766, 4.191], [10.013, 6.033, 6.728], [11.918, 13.705, 3.546], [9.16, 8.851, 8.631], [0.873, 1.7, 2.288]], "Se": [[0.807, 10.947, 0.516], [4.055, 8.355, 7.502], [12.781, 9.398, 4.243], [9.352, 0.25, 10.927], [11.603, 3.105, 12.223], [6.338, 9.048, 1.929], [5.358, 10.638, 4.814], [5.004, 5.956, 4.169], [0.653, 5.509, 12.965], [8.094, 12.236, 0.468], [11.407, 10.903, 13.371], [10.168, 4.189, 8.157], [12.619, 1.194, 8.848], [9.031, 1.88, 0.498], [9.732, 10.443, 10.263], [8.225, 5.551, 2.501], [1.592, 2.428, 11.327], [11.126, 7.927, 7.688], [2.072, 2.437, 7.511], [1.36, 1.398, 4.545], [5.472, 2.144, 9.286], [6.103, 0.791, 2.835], [10.703, 1.798, 3.883], [3.667, 5.376, 9.912], [1.979, 11.777, 3.764], [1.083, 7.486, 2.3], [6.005, 0.977, 12.635], [4.339, 11.906, 0.78], [1.707, 5.129, 5.266], [13.701, 4.822, 9.19], [9.002, 8.837, 4.133], [11.366, 7.514, 1.281], [7.687, 3.977, 11.231], [10.439, 12.003, 2.775], [12.796, 13.083, 5.694], [5.203, 5.678, 0.193], [6.639, 11.472, 8.341], [2.791, 1.634, 0.947], [7.577, 2.514, 5.908], [1.029, 10.306, 7.148], [8.47, 7.574, 13.123], [11.209, 5.538, 4.707], [13.163, 0.143, 1.577], [7.725, 6.593, 6.234], [13.73, 3.906, 2.421], [13.232, 13.554, 11.994], [4.596, 13.865, 6.243], [11.648, 7.313, 11.738]]}}, "run_times": ["melt and quench on a learned NEP in LAMMPS, and an anneal on PET-MAD-S 1.6, 6 runs (96 to 104 atoms): 944 to 1,083 s each on 4 vCPUs (AMD EPYC).", "r²SCAN+rVV10 relaxation in VASP, 6 runs (96 to 104 atoms): 519 to 1,645 s each on 16 vCPUs (AMD EPYC, Intel Xeon).", "r²SCAN response to a field in VASP, 4 runs (96 to 104 atoms): 1,983 to 3,139 s each on 16 vCPUs (AMD EPYC).", "r²SCAN+rVV10 force constants in VASP, 4 runs (96 to 104 atoms): 360 to 1,932 s each on 16 vCPUs (AMD EPYC, Intel Xeon).", "r²SCAN+rVV10 elastic constants in VASP, 6 runs (96 to 104 atoms): 647 to 1,002 s each on 16 vCPUs (AMD EPYC, Intel Xeon).", "HSE06 levels in VASP, 4 runs (96 to 104 atoms): 138 to 242 s each on 16 vCPUs (AMD EPYC, Intel Xeon).", "r²SCAN optical spectrum in VASP, 4 runs (96 to 104 atoms): 487 to 743 s each on 16 vCPUs (AMD EPYC, Intel Xeon)."]}